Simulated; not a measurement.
{"material": "GeSe on PbBi₂Te₄", "family": "stacked monolayers of unlike semiconductors", "design": {"first": "PbBi2Te4", "second": "GeSe"}, "what": "The band offsets of one monolayer on another. The barrier for an electron is the second sheet's conduction edge less the first's, and for a hole the first's valence edge less the second's. Where a sheet's two faces are of different elements, the one named last faces the other sheet. A polar sheet's free structure may be given either way up. No sheet's stability was tested. Structures are Cartesian, in Å.", "method": "The programs are VASP 6.6.1 (our patched build r9) and our DFT code, both without spin polarisation. Each free sheet is relaxed in r²SCAN+rVV10 in VASP, within its structure type, after a rough relaxation in PBEsol. Its band edges against the vacuum are from HSE06 in VASP, plus a shift by spin–orbit coupling. Its r²SCAN edges, which are given for comparison, are also VASP's, without the coupling. For PbBi₂Te₄, the spin–orbit shift is the difference between HSE06's bands with and without the coupling, in our DFT code. That sheet's bands are then interpolated onto a finer k-mesh, with the help of r²SCAN's bands with the coupling, also from our DFT code. For GeSe, the spin–orbit shift is from r²SCAN in VASP. A slightly strained common cell gives the spacing, the binding and the dipole that joining makes, which is added to the offsets. The stack is relaxed in r²SCAN+rVV10 in VASP, with no dipole correction. Its binding and dipole are from single points in r²SCAN+rVV10 in our DFT code, with a dipole correction and without spin–orbit coupling. The common cell stands for a twisted or incommensurate stack, on which the spacing and binding depend. The sheets' mixing of states and screening of each other are left out, as are excitons, and an alloy is one ordered cell. The check against measurements used only VASP, with spin–orbit shifts from r²SCAN, so the steps in our DFT code are untested against measurement.", "check_against_measurements": {"summary": "No barrier for electrons was scored against a measurement in this family. Five between dichalcogenides of Mo, W or Pt were missed by 0.07 eV on average (Baranowski 2017, Li 2021, Catanzaro 2023, Zhao 2024, Zhang 2025). The one that was found for another sheet, from MoS₂ into BN, is converted from two measurements for holes that disagree (Xing 2020, Huberich 2026), and the calculation is 1.3 eV under their mean. The barrier for holes failed its check, mostly through doubtful measurements that it missed by up to 2.8 eV, as from WSe₂ into SnS₂ (Zribi 2019). It was 0.4 to 0.5 eV too small into BN from three dichalcogenides (Ulstrup 2019, Sushko 2020, Magorrian 2022), and 0.4 too large from MoSe₂ into PbI₂ (Xiao 2020). From WS₂ into GaS it is 0.97 eV, against 0.58 for stoichiometric GaS and 0.92 for a sulphur-poor film (Lu 2021). The least change below is a guess from those misses. No binding energy was checked.", "properties": {"barrier for electrons": {"bar": "unchecked", "least_change_taken_as_resolved": "0.6 eV"}}, "failed": {"barrier for holes": "an error in a change of 1.12 eV, against a bar of 0.35 and 1.07 for predicting no change, mostly through three doubtful measurements among nine"}}, "caution": "Some of these results are doubtful; see the notes after them.", "first": {"name": "PbBi2Te4", "formula": "PbBi2Te4", "structure_type": "seven planes, like GeBi₂Te₄", "edges_against_the_facing_vacuum_eV": {"r2SCAN": {"valence": -5.625, "conduction": -4.274}, "HSE06": {"valence": -5.757, "conduction": -4.276}, "HSE06_with_spin_orbit_shift": {"valence": -5.534, "conduction": -5.085}}, "edges_in_this_cell's_zone": ["0.12 Å⁻¹ from Γ", "Γ"], "gap_eV": 0.449, "least_direct_gap_eV": 0.602, "vacuum_rise_from_far_to_facing_side_eV": 0.0, "before_relaxing": {"symbols": ["Bi", "Te", "Te", "Pb", "Te", "Bi", "Te"], "cell": [[4.467684, -0.0, 0.0], [-2.233842, 3.869128, 0.0], [0.0, 0.0, 25.323528]], "positions": [[0.0, -0.0, 16.65275], [0.0, 2.579418, 14.619537], [2.233842, 1.289709, 18.323528], [2.233842, 1.289709, 12.661764], [0.0, 0.0, 10.703991], [0.0, 2.579418, 8.670778], [2.233842, 1.289709, 7.0]]}, "relaxed": {"symbols": ["Bi", "Te", "Te", "Pb", "Te", "Bi", "Te"], "cell": [[4.429005, 0.0, 0.0], [-2.214503, 3.835631, 0.0], [0.0, 0.0, 25.330709]], "positions": [[2.214503, 3.835631, 16.651741], [0.0, 2.557087, 14.618971], [2.214503, 1.278544, 18.330709], [2.214503, 1.278544, 12.665354], [4.429005, 0.0, 10.711737], [0.0, 2.557087, 8.678968], [2.214503, 1.278544, 7.0]]}}, "second": {"name": "GeSe", "formula": "GeSe", "structure_type": "puckered, like black phosphorus", "edges_against_the_facing_vacuum_eV": {"r2SCAN": {"valence": -4.908, "conduction": -3.314}, "HSE06": {"valence": -5.065, "conduction": -3.193}, "HSE06_with_spin_orbit_shift": {"valence": -5.048, "conduction": -3.229}}, "edges_in_this_cell's_zone": ["0.55 Å⁻¹ from Γ", "0.65 Å⁻¹ from Γ"], "gap_eV": 1.819, "least_direct_gap_eV": 2.076, "vacuum_rise_from_far_to_facing_side_eV": -0.0, "before_relaxing": {"symbols": ["Ge", "Se", "Ge", "Se"], "cell": [[3.96, 0.0, 0.0], [0.0, 4.368, 0.0], [0.0, 0.0, 16.544]], "positions": [[0.0, 0.17472, 9.544], [1.98, 2.00928, 9.544], [1.98, 2.35872, 7.0], [0.0, -0.17472, 7.0]]}, "relaxed": {"symbols": ["Ge", "Se", "Ge", "Se"], "cell": [[3.786147, 0.0, 0.0], [0.0, 4.580577, 0.0], [0.0, 0.0, 16.58345]], "positions": [[0.0, 0.279277, 9.58345], [1.893074, 2.011011, 9.462981], [1.893074, 2.569566, 7.0], [0.0, 4.3013, 7.120468]]}}, "alignment": "type III, with the conduction edge of PbBi₂Te₄ 0.04 eV below the valence edge of GeSe", "barriers_from_first_into_second_eV": {"electron": 1.855, "hole": -0.485}, "stack": {"principal_strains": [[0.0235, -0.0122], [0.0127, -0.022]], "spacing_A": 3.33, "rigid_binding_meV_per_A2": 17.96, "rise_of_second_sheet_by_the_dipole_eV": -0.002, "before_relaxing": {"symbols": ["Bi", "Te", "Te", "Pb", "Te", "Bi", "Te", "Bi", "Te", "Te", "Pb", "Te", "Bi", "Te", "Bi", "Te", "Te", "Pb", "Te", "Bi", "Te", "Bi", "Te", "Te", "Pb", "Te", "Bi", "Te", "Bi", "Te", "Te", "Pb", "Te", "Bi", "Te", "Bi", "Te", "Te", "Pb", "Te", "Bi", "Te", "Bi", "Te", "Te", "Pb", "Te", "Bi", "Te", "Bi", "Te", "Te", "Pb", "Te", "Bi", "Te", "Bi", "Te", "Te", "Pb", "Te", "Bi", "Te", "Bi", "Te", "Te", "Pb", "Te", "Bi", "Te", "Ge", "Se", "Ge", "Se", "Ge", "Se", "Ge", "Se", "Ge", "Se", "Ge", "Se", "Ge", "Se", "Ge", "Se", "Ge", "Se", "Ge", "Se", "Ge", "Se", "Ge", "Se", "Ge", "Se", "Ge", "Se", "Ge", "Se", "Ge", "Se", "Ge", "Se", "Ge", "Se", "Ge", "Se", "Ge", "Se"], "cell": [[11.802096, 0.0, 0.0], [-5.573762, 14.553344, 0.0], [0.0, 0.0, 31.766159]], "positions": [[4.163462, 1.455335, 16.651741], [6.709674, 0.970223, 14.618971], [5.780713, 3.39578, 18.330709], [5.780713, 3.39578, 12.665354], [4.851753, 5.821338, 10.711737], [6.709674, 0.970223, 8.678968], [5.780713, 3.39578, 7.0], [1.376581, 8.732007, 16.651741], [3.922793, 8.246895, 14.618971], [2.993832, 10.672452, 18.330709], [2.993832, 10.672452, 12.665354], [2.064872, 13.09801, 10.711737], [3.922793, 8.246895, 8.678968], [2.993832, 10.672452, 7.0], [0.68829, 4.366004, 16.651741], [3.234502, 3.880892, 14.618971], [2.305541, 6.306449, 18.330709], [2.305541, 6.306449, 12.665354], [1.376582, 8.732006, 10.711737], [3.234502, 3.880892, 8.678968], [2.305541, 6.306449, 7.0], [-1e-06, 1e-06, 16.651741], [-3.02755, 14.068233, 14.618971], [1.61725, 1.940446, 18.330709], [1.61725, 1.940446, 12.665354], [0.688291, 4.366003, 10.711737], [-3.02755, 14.068233, 8.678968], [1.61725, 1.940446, 7.0], [-2.098591, 11.642676, 16.651741], [0.447621, 11.157564, 14.618971], [-0.48134, 13.583121, 18.330709], [-0.48134, 13.583121, 12.665354], [4.163462, 1.455334, 10.711737], [0.447621, 11.157564, 8.678968], [-0.48134, 13.583121, 7.0], [-2.786882, 7.276673, 16.651741], [-0.24067, 6.791561, 14.618971], [-1.169631, 9.217118, 18.330709], [-1.169631, 9.217118, 12.665354], [-2.09859, 11.642675, 10.711737], [-0.24067, 6.791561, 8.678968], [-1.169631, 9.217118, 7.0], [8.326924, 2.910669, 16.651741], [-0.92896, 2.425558, 14.618971], [-1.857921, 4.851115, 18.330709], [-1.857921, 4.851115, 12.665354], [-2.786881, 7.276672, 10.711737], [-0.92896, 2.425558, 8.678968], [-1.857921, 4.851115, 7.0], [2.064872, 13.09801, 16.651741], [4.611084, 12.612899, 14.618971], [9.255884, 0.485112, 18.330709], [9.255884, 0.485112, 12.665354], [8.326925, 2.910669, 10.711737], [4.611084, 12.612899, 8.678968], [9.255884, 0.485112, 7.0], [5.540043, 10.187341, 16.651741], [-3.715841, 9.70223, 14.618971], [-4.644802, 12.127787, 18.330709], [-4.644802, 12.127787, 12.665354], [-0.0, -0.0, 10.711737], [-3.715841, 9.70223, 8.678968], [-4.644802, 12.127787, 7.0], [4.851752, 5.821338, 16.651741], [7.397964, 5.336227, 14.618971], [6.469004, 7.761784, 18.330709], [6.469004, 7.761784, 12.665354], [5.540044, 10.187341, 10.711737], [7.397964, 5.336227, 8.678968], [6.469004, 7.761784, 7.0], [-2.748937, 11.990138, 22.182709], [-0.238138, 11.635212, 22.303178], [0.201588, 11.990138, 24.766159], [0.417424, 14.545881, 24.645691], [-0.453975, 9.079469, 22.182709], [2.056824, 8.724543, 22.303178], [2.49655, 9.079469, 24.766159], [2.712386, 11.635212, 24.645691], [3.152111, 11.990138, 22.182709], [5.66291, 11.635212, 22.303178], [6.102636, 11.990138, 24.766159], [6.318472, 14.545881, 24.645691], [1.840987, 6.168801, 22.182709], [4.351786, 5.813874, 22.303178], [4.791512, 6.168801, 24.766159], [5.007348, 8.724543, 24.645691], [5.447073, 9.079469, 22.182709], [7.957872, 8.724543, 22.303178], [8.397598, 9.079469, 24.766159], [-3.188662, 11.635212, 24.645691], [0.529862, 0.347463, 22.182709], [-2.5331, 14.54588, 22.303178], [3.480387, 0.347463, 24.766159], [3.696224, 2.903206, 24.645691], [4.135949, 3.258132, 22.182709], [6.646748, 2.903205, 22.303178], [7.086474, 3.258132, 24.766159], [7.30231, 5.813875, 24.645691], [7.742035, 6.168801, 22.182709], [-1.549262, 5.813874, 22.303178], [-1.109537, 6.168801, 24.766159], [-0.8937, 8.724543, 24.645691], [6.430911, 0.347463, 22.182709], [3.367948, 14.54588, 22.303178], [9.381436, 0.347463, 24.766159], [9.597272, 2.903206, 24.645691], [10.036997, 3.258132, 22.182709], [0.7457, 2.903205, 22.303178], [1.185425, 3.258132, 24.766159], [1.401262, 5.813875, 24.645691]]}, "relaxed": {"symbols": ["Bi", "Te", "Te", "Pb", "Te", "Bi", "Te", "Bi", "Te", "Te", "Pb", "Te", "Bi", "Te", "Bi", "Te", "Te", "Pb", "Te", "Bi", "Te", "Bi", "Te", "Te", "Pb", "Te", "Bi", "Te", "Bi", "Te", "Te", "Pb", "Te", "Bi", "Te", "Bi", "Te", "Te", "Pb", "Te", "Bi", "Te", "Bi", "Te", "Te", "Pb", "Te", "Bi", "Te", "Bi", "Te", "Te", "Pb", "Te", "Bi", "Te", "Bi", "Te", "Te", "Pb", "Te", "Bi", "Te", "Bi", "Te", "Te", "Pb", "Te", "Bi", "Te", "Ge", "Se", "Ge", "Se", "Ge", "Se", "Ge", "Se", "Ge", "Se", "Ge", "Se", "Ge", "Se", "Ge", "Se", "Ge", "Se", "Ge", "Se", "Ge", "Se", "Ge", "Se", "Ge", "Se", "Ge", "Se", "Ge", "Se", "Ge", "Se", "Ge", "Se", "Ge", "Se", "Ge", "Se", "Ge", "Se"], "cell": [[11.802096, 0.0, 0.0], [-5.573762, 14.553344, 0.0], [0.0, 0.0, 31.31576]], "positions": [[4.172826, 1.457918, 16.641695], [6.715644, 0.966796, 14.601121], [5.791677, 3.44125, 18.300613], [5.780754, 3.395152, 12.650577], [4.846113, 5.813396, 10.696612], [6.703521, 0.95792, 8.665888], [5.751068, 3.357932, 7.000925], [1.382113, 8.751992, 16.633705], [3.923164, 8.264122, 14.608769], [3.029921, 10.707105, 18.328299], [2.993646, 10.67116, 12.655161], [2.061624, 13.09402, 10.695652], [3.914815, 8.238188, 8.667449], [2.965265, 10.634601, 7.0], [0.698359, 4.366219, 16.640672], [3.235336, 3.889685, 14.610479], [2.339954, 6.348266, 18.306636], [2.304928, 6.307222, 12.652241], [1.372074, 8.72614, 10.695423], [3.22659, 3.874006, 8.666734], [2.276814, 6.267252, 7.00073], [0.020724, 0.003192, 16.627489], [-3.024101, 14.073957, 14.598819], [1.658375, 1.961496, 18.3126], [1.620715, 1.940606, 12.64634], [0.683741, 4.359233, 10.698864], [-3.038046, 14.059331, 8.667022], [1.586906, 1.90139, 7.000246], [-2.096499, 11.668933, 16.640024], [0.458324, 11.162275, 14.60805], [-0.457354, 13.622693, 18.33178], [-0.479488, 13.583354, 12.651239], [4.158652, 1.448465, 10.699424], [0.437624, 11.147264, 8.667287], [-0.510037, 13.544705, 7.00087], [-2.789161, 7.290731, 16.640432], [-0.237352, 6.795112, 14.616361], [-1.149571, 9.27137, 18.315364], [-1.17101, 9.218603, 12.652103], [-2.10149, 11.634521, 10.696508], [-0.249457, 6.784066, 8.667428], [-1.19803, 9.178123, 7.00043], [8.340384, 2.915708, 16.621413], [-0.926025, 2.435904, 14.612036], [-1.843178, 4.869364, 18.302324], [-1.858031, 4.853622, 12.649854], [9.011479, 7.270431, 10.698063], [10.865278, 2.415277, 8.665839], [9.915497, 4.81207, 7.001075], [2.069647, 13.109175, 16.649049], [4.616076, 12.613083, 14.611157], [9.295906, 0.539391, 18.295512], [9.252334, 0.482847, 12.651354], [8.322486, 2.903379, 10.699962], [4.603922, 12.599807, 8.668235], [9.226991, 0.445491, 7.000989], [5.547711, 10.199667, 16.652345], [-3.713251, 9.702212, 14.608461], [-4.60019, 12.178619, 18.326011], [7.155652, 12.126861, 12.652442], [6.225575, 14.54632, 10.698743], [8.076292, 9.693122, 8.667574], [7.129914, 12.088751, 7.000101], [4.862455, 5.831456, 16.631656], [7.401505, 5.350375, 14.600943], [6.492626, 7.790261, 18.32787], [6.469806, 7.764007, 12.653054], [5.536766, 10.181269, 10.693145], [7.3902, 5.325868, 8.666532], [6.440708, 7.721292, 7.00071], [-2.74619, 11.988718, 21.623837], [-0.222773, 11.622371, 21.771123], [0.189464, 11.979964, 24.250955], [0.400211, 14.51997, 24.114985], [-0.458003, 9.077866, 21.708748], [2.067528, 8.721754, 21.769727], [2.489213, 9.077199, 24.247699], [2.705592, 11.613025, 24.157962], [3.138756, 11.997199, 21.693554], [5.658296, 11.630451, 21.794254], [6.100335, 11.99558, 24.266576], [-5.488433, 14.527474, 24.087036], [1.836178, 6.171561, 21.685111], [4.363721, 5.811503, 21.76314], [4.793178, 6.169605, 24.236952], [5.002558, 8.706386, 24.098775], [5.447877, 9.093861, 21.621245], [7.971322, 8.719868, 21.78216], [-3.410446, 9.094225, 24.270012], [-3.191634, 11.627172, 24.103128], [0.521559, 0.368754, 21.605725], [-2.534659, 14.531888, 21.768727], [3.463176, 0.358081, 24.252086], [3.685435, 2.890976, 24.090406], [4.145374, 3.273489, 21.612467], [6.660184, 2.894315, 21.836453], [7.081961, 3.273448, 24.297323], [7.303078, 5.804511, 24.082672], [7.768193, 6.17853, 21.610424], [-1.521182, 5.825199, 21.831928], [-1.104664, 6.17368, 24.309289], [-0.895769, 8.715802, 24.196938], [6.436761, 0.359958, 21.657106], [3.369456, 14.535324, 21.868751], [9.380772, 0.361977, 24.31576], [9.59014, 2.891698, 24.112044], [10.037011, 3.287161, 21.629764], [0.744252, 2.911041, 21.816932], [1.177238, 3.274174, 24.291534], [1.409881, 5.80723, 24.180532]]}}, "notes_on_the_results": {"warnings": ["Whatever its alignment is said to be, the junction has next to no gap, by HSE06's or r²SCAN's edges or at the k-points of the strained stack. Electrons can then cross between the sheets, which the stack's coarse k-mesh counts badly, so the dipole, the barriers and the type of alignment are unreliable.", "Neither sheet is polar when free, but each distorts in the stack. By our DFT code's single points on each alone, the vacuum level then rises by 0.03 eV across the two (7% of the smaller gap), from the first sheet's side to the second's. The dipole and the barriers leave that step out."]}, "run_times": ["HSE06 bands of a free sheet in our DFT code, on 12×12 k-points (7 atoms): 84 s on 16 vCPUs (Intel Xeon).", "HSE06 bands of a free sheet with spin–orbit coupling in our DFT code, on 12×12 k-points (7 atoms): 1,118 s on 16 vCPUs (Intel Xeon).", "r²SCAN bands of a free sheet with spin–orbit coupling in our DFT code, on 24×24 k-points (7 atoms): 52 s on 16 vCPUs (Intel Xeon).", "single point in r²SCAN+rVV10, in our DFT code, 3 runs (40 to 110 atoms): 75 to 234 s each on 16 vCPUs (Intel Xeon)."]}